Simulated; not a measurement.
{"formula": "La2Ru2Ga2C", "space_group": "C2/m", "property": "relaxed structure and formation energy", "method": {"name": "r²SCAN", "program": "dft", "known_error": "On alloys and other crystals with few anions or none in our tests, it missed measured formation enthalpies by 0.05 eV per atom and volumes by 1.5% on average. Its competing phases and elements may have used any of our builds. Put on one zero, their energies agreed within 0.13 meV per atom in nine of ten, but about one magnetic run in fifty ended in another state."}, "notes": ["A learned potential took the relaxation's first steps, and DFT finished it. No distortion of lower symmetry was looked for, except any that an order of spins or orbitals brings, so the crystal may be unstable against one.", "The hull is built from a list of measured and predicted phases of these elements, in the same method. Most of those were relaxed by a learned potential and then loosely by DFT, which in a few left the potential's cell as it was.", "In our tests the cohesive energies of 22 transition metals missed by 0.4 eV per atom on average, and a compound carries its elements' errors in proportion.", "The states at the Fermi level are averaged over about 0.1 eV.", "Our list of phases has no other structure of this formula, so none was compared."], "values": {"formation_energy_eV_per_atom": -0.6, "energy_above_hull_meV_per_atom": 0, "cohesive_energy_eV_per_atom": 5.42, "band_gap_eV": 0.0, "states_at_fermi_level_per_eV_per_atom": 0.44, "unenhanced_sommerfeld_coefficient_mJ_per_K2_per_mol_of_atoms": 1.03, "density_g_per_cm3": 7.49, "volume_Å3_per_atom": 19.99, "magnetic_order": "none", "dimensions_of_bonding": 3, "is_polar": false, "nearest_neighbours_Å": {"Ru–C": 1.87, "Ru–Ga": 2.49, "La–C": 2.8}, "neighbours": {"La": "2 C at 2.80 Å (99° apart), 6 Ru at 3.22 to 3.53 Å, 6 Ga at 3.24 to 3.68 Å and 4 La (1 at 3.63, 2 at 4.01 and 1 at 4.08 Å)", "Ru": "1 C at 1.87 Å, 3 Ga (2 at 2.49 and 1 at 2.52 Å), 2 Ru at 3.20 Å and 6 La at 3.22 to 3.53 Å", "Ga": "3 Ru (2 at 2.49 and 1 at 2.52 Å), 1 Ga at 3.09 Å and 5 La (1 at 3.24, 2 at 3.30 and 2 at 3.36 Å)", "C": "2 Ru at 1.87 Å (180° apart) and 4 La at 2.80 Å [CRu₂La₄ octahedron, angles 81 to 99°]"}, "lowest_mixture_of_other_formulas": [{"formula": "LaRuGa", "space_group": "P4/nmm", "share_of_atoms": 0.382, "formation_energy_eV_per_atom": -0.601, "structure_is_by_analogy": true}, {"formula": "LaRu2GaC", "space_group": "Cmcm", "share_of_atoms": 0.367, "formation_energy_eV_per_atom": -0.421, "structure_is_from": "Alexandria"}, {"formula": "LaGa2", "space_group": "P6/mmm", "share_of_atoms": 0.127, "formation_energy_eV_per_atom": -0.819, "structure_is_from": "the Materials Project"}, {"formula": "La11Ru3C18", "space_group": "R-3", "share_of_atoms": 0.124, "formation_energy_eV_per_atom": -0.375, "structure_is_by_analogy": true}], "energy_above_that_mixture_meV_per_atom": -65}, "structure": {"cell": {"a": 11.55, "b": 4.274, "c": 7.438, "beta": 130.33}, "sites": [["La", "4i", 0.4423, 0, 0.1764], ["Ru", "4i", 0.1929, 0, 0.2978], ["Ga", "4i", 0.1684, 0, 0.6108], ["C", "2a", 0, 0, 0]], "relaxed_in": "r²SCAN", "before_relaxation": {"source": "a calculated one from the Alexandria database", "space_group": "C2/m", "cell": {"a": 11.504, "b": 4.294, "c": 7.458, "beta": 130.18}, "sites": [["La", "4i", 0.4421, 0, 0.1738], ["Ru", "4i", 0.1943, 0, 0.2998], ["Ga", "4i", 0.1631, 0, 0.6087], ["C", "2a", 0, 0, 0]]}}, "notes_on_the_results": {"notes": ["The formation energy is relative to double hcp La, hcp Ru, α-Ga and graphite.", "The relaxed crystal is itself among the listed phases, one from Alexandria.", "No lower state came from starting with parallel or opposed spins."]}, "run_times": {"relaxation_and_ground_state": ["The learned potential PET-MAD, first guess at the structure, which DFT may not use (7 atoms): 14 s on 4 vCPUs (AMD EPYC).", "r²SCAN single point, 8 runs (7 atoms): from 11 s (72 k-points, spin-polarised) to 32 s (240 k-points, spin-polarised, light settings) on 4 vCPUs (AMD EPYC), summing to 2.5 min.", "r²SCAN single point, 5 runs: from 8 s to 12 s (both of those: 14 atoms, 120 k-points, spin-polarised, light settings) on 16 vCPUs (AMD EPYC), summing to 53 s.", "r²SCAN relaxation (7 atoms, 288 k-points, 6 steps): 12 s on 16 vCPUs (AMD EPYC).", "r²SCAN single point with band energies (7 atoms, 360 k-points, bands at 429 k-points): 9 s on 16 vCPUs (AMD EPYC).", "Together these used 30 vCPU-minutes."]}}